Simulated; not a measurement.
{"formula": "TaMoSe4", "space_group": "P-6m2", "property": "band gap", "method": {"name": "HSE06, without phonons or spin–orbit coupling", "program": "dft", "known_error": "In our tests HSE06 left no gap in two magnets that are measured to have one of about 1 eV or more."}, "notes": ["The calculation keeps the crystal's symmetry, so it could miss a gap that needs orbitals or charges to order, or atoms to pair.", "Spin–orbit coupling, which is left out, can open a gap in a partly filled 4d or 5d shell.", "An atomic sphere holds only a third to three quarters of a 4d or 5d ion's spin.", "The remaining notes are on the crystal's structure and ground state.", "The magnetic orders were compared without spin–orbit coupling, which is strong on Ta, and can change which is lowest."], "caution": "The crystal's structure or ground state is in some doubt; see the notes after the results.", "values": {"band_gap_eV": 0.0, "sizes_of_the_largest_moments_within_atomic_spheres_μB": {"Ta": 0.36}}, "structure": {"cell": {"a": 3.382, "c": 13.03}, "sites": [["Ta", "1a", 0, 0, 0], ["Mo", "1d", "1/3", "2/3", 0.5], ["Se", "2g", 0, 0, 0.3748], ["Se", "2h", "1/3", "2/3", 0.1296]], "relaxed_in": "r²SCAN+rVV10", "starting_structure": "a calculated one from the Open Quantum Materials Database"}, "ground_state": {"method": "r²SCAN+rVV10", "program": "dft", "energy_above_hull_meV_per_atom": 18, "band_gap_eV": 0.0, "band_gap_with_spin_orbit_eV": 0.0, "magnetic_order": "ferromagnetic", "kind_of_order_is_decided_in_this_method": false}, "notes_on_the_results": {"notes": ["Neither spin has a gap at the Fermi level in HSE06.", "The remaining notes are on the crystal's structure and ground state.", "The crystal lies 18 meV per atom above another structure of this formula, one from our own calculations in space group Pm.", "The magnetic order is undecided, since the lowest states are too close to rank with confidence. DFT often gives a metal weak moments that the real one lacks, so this one's may not be real."]}, "run_times": {"this_property": ["HSE06 single point with band energies, 2 runs (6 atoms, 128 k-points, bands at 3 k-points, spin-polarised): 53 to 70 s each on 16 vCPUs (AMD EPYC).", "PBEsol+U single point, 4 runs (6 atoms, 50 k-points, spin-polarised): 8 to 12 s each on 4 vCPUs (AMD EPYC), summing to 39 s.", "PBEsol+U search for the lowest filling of the orbitals (6 atoms, 50 k-points, spin-polarised, light settings): 96 s on 4 vCPUs (AMD EPYC).", "Together these used 42 vCPU-minutes."]}}